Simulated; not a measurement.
{"step": "Si(CH3)3* → Si(CH3)2* + CH3*", "face": "Cu(111)", "about": "Part of a network of reactions for the thermal atomic layer deposition of Cu on itself. The slab was cut from the crystal at rev-vdW-DF2's lattice (a = 3.608 Å), and is 6.2 Å thick, with its lowest 50% of atoms held. In rev-vdW-DF2's tests of this slab with Cl, CO and an adatom, a finer k-mesh than the energies' moved an energy of adsorption by up to 0.02 eV (1.4%), a wider cell (where the site was the same) by 0.03 eV (2.2%), and more held layers by 0.04 eV (3.0%), where the percentages are of those energies' mean size.", "method": "Plane-wave PAW DFT in our DFT code. rev-vdW-DF2 made the structures and vibrations, from starts that learned potentials proposed, and r²SCAN+rVV10, optB88-vdW and RPBE are single points on those structures. optB88-vdW is close kin to rev-vdW-DF2, so their agreement shows little, and RPBE has no dispersion, so it binds large fragments too weakly. A star marks what is adsorbed. Each fragment is alone in its cell on a clean face, where a film that grows is crowded and rough. Energies are electronic, with no zero-point energy unless they say so. The slab is Cu64, with its lowest 32 atoms held, in a cell of 0.90 nm² by 22.5 Å, with a dipole correction. Its k-mesh is 2×2 shifted for structures and 4×4 shifted for energies, which are extrapolated from a Gaussian smearing of 0.2 eV. Each energy had a search for lower electronic states. rev-vdW-DF2's also tested for a magnet, and the other methods have spin only where it found one. Wavenumbers are with the slab held still, so by the reduced mass the stretch of a bond to one of its atoms is too low, by up to about half where that atom is much the lighter. Reactants and products are each at their lowest found, and apart, from runs that aren't among those timed here. Atoms count as bonded within 1.22 times the sum of their covalent radii plus 0.1 Å, and hollows of different stacking aren't told apart.", "search": "The learned potential PET-MAD began 18 scans and 40 guesses with the bonds half made, and refined the lowest, which it also tried at 24 other places. Another learned potential climbed from 32 copies of the lowest tops. DFT tried 1 of the lowest paths, and a lower one may exist. Moves between sites and conformers are taken to be faster than the step. One calculator jumped between all these structures, which is the likely cause of any warning on its trajectory's energy.", "known_errors": ["Against 15 barriers of small molecules on Ru, Rh, Ir and NiAl, derived from measurements (three are those of functionals that match molecular beams, one of them RPBE), the mean absolute error was 0.41 eV (46% of the mean size) in rev-vdW-DF2, 0.50 (55%) in r²SCAN+rVV10, 0.35 (39%) in optB88-vdW and 0.16 (18%) in RPBE. On average rev-vdW-DF2 put the 7 from the gas 0.56 eV (77%) too low, the 5 splittings on the surface 0.29 eV (31%) too low and the 3 recombinations 0.28 eV (22%) too high. In rev-vdW-DF2, 29 differences between them of over 0.2 eV (0.87 on average) were 58% off, and 86% had the right sign. So rev-vdW-DF2 missed our pass mark (0.2 eV and 25%, with differences under 50% off and 85% right in sign). RPBE met it. Trends between faces are barely tested. No measured case had a halogen, a precursor or a large ligand, or was on Mo or a silicide.", "A random 162 steps were searched again on PET-MAD alone, about three times as hard and from another seed. In rev-vdW-DF2 its top was over 0.1 eV lower (about 14% of a typical barrier) in 24, and that much higher in 11. Only 10 of the lower ones were converged saddles that lead to the products, and those were at most 0.5 eV lower.", "As a test of the program alone, VASP made r²SCAN+rVV10 single points on the same structures for 1099 steps of smaller fragments without spin. Its barriers differed from our DFT code's by a mean 0.004 eV (0.6% of their mean size), and by at most 0.03."], "outcome": "On the lowest proposed path DFT couldn't converge this step's saddle, so the barrier is only an estimate, which may be too high or too low. The top is no stationary point: DFT relaxed it with its reacting coordinates held where PET-MAD's path was highest, and with springs on any other bond within the adsorbate that was about to part. ", "reaction_energy_eV": {"rev-vdW-DF2": 0.82, "r²SCAN+rVV10": 0.7, "optB88-vdW": 0.91, "RPBE": 0.92, "range": "0.22 eV, 26% of their mean size (0.21 eV without RPBE)", "signs": "agree"}, "in_rev-vdW-DF2": {"apart": {"Si(CH3)3*": "Si to 3 Cu", "CH3*": "C to 3 Cu", "Si(CH3)2*": "Si to 3 Cu"}, "at_the_top": {"bonds_to_the_slab_Å": {"C1–Cu(s)": [2.09], "Si5–Cu(s)": [2.29, 2.36, 2.75]}, "own_bonds_Å": {"Si5–C6": 1.89, "Si5–C10": 1.89}, "bader_charge_e": 0.09, "bader_charges_e": {"C1": -0.31, "Si5": 1.68, "C6": -0.7, "C10": -0.71}, "work_function_eV": {"clean": 5.02, "with_it": 4.19}, "d_band_centre_of_the_bonded_atoms_when_clean_eV": -2.44, "largest_move_of_a_slab_atom_Å": 0.34, "wavenumbers_cm-1": "148i 36 69 85 105 130 136 164 192 214 220 291 355 618 636 647 652 708 729 750 841 1168 1215 1226 1355 1382 1385 1389 1399 1405 2745 2918 2919 2960 2994 2997 3010 3013 3038", "structure_Å": "C1 0.00 0.00 2.15; H2 1.08 -0.24 1.97; H3 -0.32 -0.79 2.85; H4 0.00 0.98 2.64; Si5 -2.64 0.31 2.01; C6 -2.97 -1.12 3.20; H7 -2.36 -1.02 4.12; H8 -4.03 -1.08 3.49; H9 -2.79 -2.10 2.74; C10 -2.58 1.84 3.12; H11 -1.99 1.62 4.03; H12 -2.18 2.73 2.63; H13 -3.62 2.07 3.43; Cu(s) -1.02 -0.06 0.33; Cu(s) -2.39 2.16 -0.01; Cu(s) -3.67 -0.05 -0.01"}}, "run_times": ["a search for a fragment's poses with the learned potential PET-MAD (77 atoms): 472 s on 16 vCPUs (AMD EPYC).", "a search for a step's saddles with the learned potential PET-MAD (77 atoms): 708 s on 16 vCPUs (AMD EPYC).", "rev-vdW-DF2 search for a saddle and its ends in our DFT code, with the learned potential PET-MAD choosing the steps (77 atoms): 1,234 s on 16 vCPUs (AMD EPYC).", "rev-vdW-DF2 relaxation of a slab in our DFT code (64 atoms): 33 s on 16 vCPUs (AMD EPYC).", "rev-vdW-DF2 single point on a slab in our DFT code, with a search for lower electronic states, 3 runs (64 to 77 atoms): 61 to 429 s each on 16 vCPUs (AMD EPYC, Intel Xeon).", "r²SCAN+rVV10 single point on a slab in our DFT code, with a search for lower electronic states, 2 runs (64 to 77 atoms): 156 to 431 s each on 16 vCPUs (AMD EPYC, Intel Xeon).", "optB88-vdW single point on a slab in our DFT code, with a search for lower electronic states, 2 runs (64 to 77 atoms): 51 to 106 s each on 16 vCPUs (AMD EPYC, Intel Xeon).", "RPBE single point on a slab in our DFT code, with a search for lower electronic states, 2 runs (64 to 77 atoms): 42 to 159 s each on 16 vCPUs (AMD EPYC, Intel Xeon).", "searches for saddles and their ends with a learned potential, and not DFT (77 atoms): 33 s on one shared H100.", "rev-vdW-DF2 force constants of an adsorbate by finite differences in our DFT code, 3 runs (77 atoms): 386 to 774 s each on 16 vCPUs (AMD EPYC, Intel Xeon)."]}